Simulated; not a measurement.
{"formula": "Co2S3", "space_group": "P2_1/m", "property": "Bader charges", "method": {"name": "r²SCAN, with Bader's analysis of the density", "program": "our DFT code", "known_error": "In our tests on over 100 crystals, our DFT code's and VASP's mean charges of an element differed by 0.01 e in the median, and by about 0.3 e at most, in perchlorates, where our DFT code's match a calculation with all the electrons."}, "notes": ["Sites are numbered by element in the order of the structure's list, and are given only where an element's atoms differ by 0.05 e or more.", "A Bader charge is not an oxidation state: in a salt it's usually smaller, and in an alloy it also counts how the atoms share the space.", "Our own script averages the atoms' charges, and gives any maximum of the density on a bond between two like atoms of a non-metal or metalloid to those atoms."], "caution": "The crystal's structure or ground state is in some doubt; see the notes after the results.", "structure": {"cell": {"a": 5.813, "b": 3.281, "c": 8.085, "beta": 103.83}, "sites": [["Co", "2e", 0.1445, 0.25, 0.167], ["Co", "2e", 0.2708, 0.25, 0.5199], ["S", "2e", 0.5134, 0.25, 0.3465], ["S", "2e", 0.786, 0.25, 0.9965], ["S", "2e", 0.9608, 0.25, 0.6517]], "relaxed_in": "r²SCAN", "starting_structure": "a calculated one from the Alexandria database"}, "values": {"mean_charges_e": {"Co": 0.78, "S": -0.52}, "charges_of_unlike_sites_e": {"S1": -0.5, "S2": -0.4, "S3": -0.67}, "mean_basin_volumes_Å3": {"Co": 9.1, "S": 18.9}}, "ground_state": {"method": "r²SCAN", "program": "our DFT code", "energy_above_hull_meV_per_atom": 59, "magnetic_order": "none"}, "notes_on_the_results": {"notes": ["The remaining notes are on the crystal's structure and ground state.", "Another structure of this formula, one from the Materials Project in space group R-3c, lies 36 meV per atom below the crystal.", "In r²SCAN, a gap as narrow as this crystal's is often half the real one, or less."]}, "run_times": {"this_property": ["Our DFT code, r²SCAN single point with Bader charges (10 atoms, 560 k-points): 9 s on 16 vCPUs (AMD EPYC)."]}}